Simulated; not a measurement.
{"formula": "LiCaYBr6", "space_group": "P-31c", "property": "point defect", "of": {"defect": "Ca on Y's site"}, "method": {"name": "r²SCAN+rVV10 supercell at one k-point, searched from several starting structures in PBEsol, corrected for its size, and set against HSE06's band edges", "program": "VASP 6.6.1, with our DFT code for the band edges and the permittivity, and pydefect 0.10.1 for the correction", "known_error": "This sort of defect wasn't checked systematically, but donors' levels deeper than 0.1 eV were 0.4 eV from measured ones on average, and anion vacancies' 0.6 eV, and localised holes were up to 0.8 eV too deep; formation energies were 0.5 eV off for Schottky and Frenkel pairs, nearly all in halides, and a like calculation of neutral oxygen vacancies was 0.8 eV off."}, "notes": ["Charges from +3 to −1 were calculated, in a supercell of 54 atoms whose images lie 12.0 Å apart. There, at one mean-value k-point, away from Γ, VASP relaxed 20 defect structures with PBEsol, and then, with r²SCAN+rVV10, the best at each charge that the defect held. A relaxation stops, often at its first step in the second functional, once it is predicted to gain under 4 meV more in the first or 8 meV in the second, and that gain is counted. One that runs out of steps may have up to 50 meV left. The size correction (after Kumagai and Oba) uses a static permittivity of 8.3 to 8.7 by axis.", "The remaining notes are on the crystal's structure and ground state.", "The gap of a halide in r²SCAN+rVV10 is typically 25 to 35% too narrow, by our tests."], "caution": "Some of these results are doubtful; see the notes after them.", "values": {"host_band_gap_eV": 5.22, "stable_charges": [0, -1], "further_charges_may_be_stable": true, "transition_levels": [{"charges": "0/-1", "above_valence_band_eV": 1.35, "below_conduction_band_eV": 3.86, "kind": "hole localised at the defect"}], "formation_energy_with_fermi_level_at_valence_band_top_eV": {"+1": 1.98, "0": 1.55, "-1": 2.91}, "formation_energy_with_fermi_level_in_mid_gap_eV": 0.3, "growth_for_these_energies": {"favours_the_defect": "most", "chemical_potentials_from_elements_at_0_K_eV": {"Ca": -4.74, "Y": -5.29}, "in_equilibrium_with": ["the phases into which the crystal would decompose, in its place", "Br₂ gas at 1000 K and 1 bar", "solid CaBr₂ from Alexandria", "solid YBr₃ (structure by analogy)"]}, "opposite_growth": {"chemical_potentials_from_elements_at_0_K_eV": {"Ca": -1.56, "Y": -0.52}, "in_equilibrium_with": ["the phases into which the crystal would decompose, in its place", "solid CaBr₂ from Alexandria", "solid YBr₃ (structure by analogy)", "solid Y₂Br₅ (structure by analogy)"], "adds_to_formation_energy_eV": 1.59}, "unpaired_electrons": {"0": 1, "-1": 0}, "capture_of_a_carrier": {"charge_before": 0, "captures": "electron", "zero_phonon_line_eV": 3.86, "relaxation_energy_eV": 1.36, "mean_phonon_energy_meV": 20, "huang_rhys_factor": 67.0, "classical_barrier_to_nonradiative_capture_eV": 1.15, "emission_peak_if_radiative_eV": 2.51, "emission_width_at_300_K_eV": 0.64}}, "structure": {"cell": {"a": 6.932, "c": 12.756}, "sites": [["Li", "2c", "1/3", "2/3", 0.25], ["Ca", "2b", 0, 0, 0], ["Y", "2d", "2/3", "1/3", 0.25], ["Br", "12i", 0.0074, 0.3499, 0.127]], "relaxed_in": "r²SCAN+rVV10", "starting_structure": "a calculated one from the Alexandria database"}, "ground_state": {"method": "r²SCAN+rVV10", "program": "our DFT code", "energy_above_hull_meV_per_atom": 9, "magnetic_order": "none"}, "notes_on_the_results": {"notes": ["Aligned by the mean electrostatic potential, HSE06's valence-band top lies 0.45 eV below r²SCAN+rVV10's, and its conduction-band bottom 0.31 eV above r²SCAN+rVV10's, whose gap is 4.46 eV with the supercell's settings. Unless it is said below, a deep level stays put while those edges move, so its depth changes by that edge's shift.", "At the level (0/−1) the hole is localised on a pair of Br that were 4.10 Å apart. Its energy is taken from the orbital that it empties, in the distorted cell with that orbital filled, since r²SCAN would spread it out, and moves with the valence-band top from r²SCAN to HSE06. It isn't known whether the defect can turn positive, since no starting structure put a second hole into the first one's distortion.", "At a charge of −1, it has 6 Br at 2.86 Å, where Y had 6 Br at 2.79 Å. At a charge of 0 the defect has the localised hole. It is shared by two Br, which close from 4.10 to 3.01 Å and hold 48% of its orbital each.", "At a charge of +1 it or the atoms near it can rearrange, but the best such structure that was found misses being stable by 0.43 eV where it comes nearest: it has 5 Br at 2.73 to 2.96 Å, where Y had 6 Br at 2.79 Å (of which 1 Br is now 3.83 Å away), and lies 0.4 Å off the site, and one Br atom has moved 3.4 Å off its site, and two Br have formed a bond of 2.49 Å.", "These energies put the crystal 9 meV per atom above its competing phases of other formulas, which is within the functional's error, so it is taken as level with them, which narrows the chemical potentials' range or fixes them.", "At a charge of 0 the defect can capture an electron from the conduction-band bottom, which frees 3.86 eV. The atoms then move, by 9.4 amu^½ Å in mass-weighted distance, and give 1.36 eV to phonons, so the emission peaks at 2.51 eV. Of that relaxation, 0.29 eV is the correction for the cell's size, mostly for the ions' polarisation beyond it. The motion and its forces are only those within the cell. By the forces that set off that motion, the phonons' mean energy is 20 meV, and so the Huang–Rhys factor is 67. That makes the band 0.39 eV wide at half its height in the cold, and 0.64 eV at 300 K. The two states' parabolas cross 1.2 eV up, which is the classical barrier to capture without light. Any error in HSE06's gap passes into these energies. Stiff modes rule the phonons' mean energy, so the Huang–Rhys factor is a lower bound. The electron is taken from its band's edge, though by this method it first traps itself in this crystal, by 0.31 eV, which would lower the zero-phonon line by as much. In our tests in GaN, this method's emission peaks were 0.15 to 0.9 eV too low.", "By this method a hole also traps itself in the perfect crystal, by 0.63 eV, so no more than the rest of its depth binds it to the defect.", "Br₂ is taken as no richer than at 1000 K and 1 bar, and all else is at 0 K. With the Fermi level less than 2.31 eV below the conduction-band bottom its energy is below zero, so it would form until it had pushed the Fermi level back.", "Only the nearest neighbours are listed, so longer bonds may be left out. HSE06 often makes so wide a gap too narrow, by a few tenths of an eV or, in the widest, by over 2 eV, so levels may lie further from one edge or both than is given, and one just inside the true gap may be missed. The edges' error also passes into the formation energies of charged states, and of those with a shallow or localised carrier."]}, "run_times": {"this_property": ["Our DFT code, r²SCAN single point, 2 runs (18 atoms): 13 s (32 k-points) and 17 s (75 k-points) on 4 vCPUs (Intel Xeon).", "Our DFT code, r²SCAN single point with band energies (18 atoms, 32 k-points, bands at 25 k-points): 7 s on 16 vCPUs (Intel Xeon).", "Our DFT code, r²SCAN single point with band energies, 2 runs (18 atoms): 18 s (48 k-points, bands at 4 k-points) and 19 s (32 k-points, bands at 9 k-points) on 4 vCPUs (Intel Xeon).", "Our DFT code, HSE06 single point (18 atoms, 12 k-points): 29 s on 16 vCPUs (Intel Xeon).", "Our DFT code, r²SCAN DFPT Γ-point phonons, permittivity and Born charges with their ground state (18 atoms, 32 k-points, further k-points of its own for the field's response): 39 s on 16 vCPUs (Intel Xeon).", "pydefect, finite-size charge corrections, 26 runs: 2 to 4 s each on 4 vCPUs (Intel Xeon), summing to 67 s.", "Its runs, timed or not, include those on the perfect crystal, and any on an element, but not those behind its hull of competing phases."]}}